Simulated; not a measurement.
{"formula": "YSnF7", "space_group": "P2_1", "property": "lattice thermal conductivity", "of": {"temperature_K": 600}, "method": {"name": "the phonons' Boltzmann equation by relaxation times, with three-phonon and isotope scattering, and wave-like tunnelling between branches, on forces from r²SCAN", "program": "The DFT code and phono3py 4.13, with our own scripts for the force constants", "known_error": "In our tests near 300 K, some in PBEsol, crystals that were too anharmonic for this method or had imaginary modes came out at 0.3 to 4 times the measured value."}, "notes": ["An element's sites are numbered in the order in which the structure lists them.", "Wavevectors q are in the reciprocal axes of the conventional cell.", "The values leave out spin–orbit coupling.", "The remaining notes are on the crystal's structure and ground state.", "A real form can lie above another if it is made at high pressure or temperature. DFT can also misrank two forms, as r²SCAN puts rutile above anatase, and hcp Co above bcc.", "The gap of a halide in r²SCAN is typically 25 to 35% too narrow, by our tests."], "caution": "Some of these results are doubtful; see the notes after them.", "structure": {"cell": {"a": 5.962, "b": 5.681, "c": 8.134, "beta": 102.74}, "sites": [["Y", "2a", 0.1563, 0, 0.1884], ["Sn", "2a", 0.3123, -0.0084, 0.7258], ["F", "2a", 0.0553, 0.2149, 0.706], ["F", "2a", 0.0384, 0.2972, 0.0192], ["F", "2a", 0.1074, 0.7143, 0.708], ["F", "2a", 0.2666, 0.9982, 0.4797], ["F", "2a", 0.3691, 0.991, 0.973], ["F", "2a", 0.4546, 0.7439, 0.2591], ["F", "2a", 0.4339, 0.2673, 0.2674]], "relaxed_in": "r²SCAN", "starting_structure": "a measured one from the Crystallography Open Database"}, "values": {"conductivity_W_per_m_K": null}, "ground_state": {"method": "r²SCAN", "program": "dft", "energy_above_hull_meV_per_atom": 8, "magnetic_order": "none"}, "notes_on_the_results": {"notes": ["The conductivity isn't settled, since the fitted force constants give imaginary phonons, among them one of 7i cm⁻¹ at q = (1/3, 0, −1/6) (in the Brillouin zone of P2_1), with 95% of its kinetic energy on F (29% on F2 and 18% on F3), which may be the fit's error or a real instability.", "With the imaginary modes simply left out, phono3py gives 0.89 W/(m K) at 600 K, as a mean over directions, with principal values from 0.84 to 0.96. That is by relaxation times and tunnelling, and without four-phonon scattering. It may be far off, and counts as no value. In our test in DFT, five real crystals with modes of up to 110i cm⁻¹ came out at 0.3 to 1.9 times their measured conductivities.", "Its harmonic spectrum, by frozen waves, leaves it unsettled whether any mode is imaginary. The lowest came out at 6i cm⁻¹ at q = (3/8, 0, −1/8).", "The remaining notes are on the crystal's structure and ground state.", "The crystal lies 8 meV per atom above another structure of this formula, one from the Materials Project in space group P2_1/c."]}, "run_times": {"this_property": ["Drawing of randomly displaced supercells: 3 s on 4 vCPUs (Intel Xeon).", "r²SCAN single point, 114 runs: from 8 s (90 atoms, 2 k-points) to 31 s (90 atoms, 6 k-points) on 16 vCPUs (AMD EPYC), summing to 27 min.", "r²SCAN single point, 32 runs: from 12 s (54 atoms, 4 k-points) to 24 s (54 atoms, 6 k-points) on 4 vCPUs (AMD EPYC), summing to 10 min.", "r²SCAN DFPT permittivity and Born charges with their ground state (18 atoms, 36 k-points, further k-points of its own for the field's response): 17 s on 16 vCPUs (AMD EPYC).", "phono3py, harmonic phonons, after a fit of force constants to given forces (18 atoms, 405 q-points): 7.2 min on 16 vCPUs (Intel Xeon).", "phono3py, phonon Boltzmann transport by relaxation times with three-phonon scattering, after a fit of force constants to given forces (18 atoms, 405 q-points): 10 min on 16 vCPUs (Intel Xeon).", "Together these used 13 vCPU-hours."]}}